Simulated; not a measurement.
{"formula": "RhPd5Zn6", "space_group": "Cmmm", "property": "orbital make-up of the electronic states", "method": {"name": "r²SCAN, with Löwdin's projections of the states", "program": "our DFT code", "known_error": "In our tests on 61 crystals, our DFT code and VASP agreed within 0.05 eV on a centre and 1 point on a share nine times in ten, but another choice of orbitals often changes a share by 10 to 60% of itself, and typically moves a centre by 0.1 eV, or by 0.3 for an early metal's d and 0.7 for a metal's p."}, "notes": ["Our DFT code projects the states on free atoms' orbitals, made orthogonal by Löwdin's method, and our own script averages over energy, so counts and shares are approximate.", "A shell's centre is the mean energy of the middle 80% of its filled states, over all its element's atoms, and its marks are the means around their 10% and 90% points. Its count includes its share of the bonds, so a formally empty shell has one too.", "In our tests against measurement (in arXiv:1505.05245 and arXiv:2007.11150), r²SCAN put the d states of Zn and Cd 1.6 to 3.2 eV too high.", "Energies are from the Fermi level, and states are counted down to −12 eV, or −17 for Zn 3d. A shell may have gaps between its marks, so its centre is a mean and needn't be a level. Weight in a distant band can pull a mark far out, and the centre too.", "Densities of states are of both spins, and are converged to about 5%, except beside narrow peaks and in dips. Those at the Fermi level are averaged over about 0.1 eV, so beside a steep edge they take in its tail."], "caution": "Some of these results are doubtful; see the notes after them.", "structure": {"cell": {"a": 4.203, "b": 12.606, "c": 6.241}, "sites": [["Rh", "2a", 0, 0, 0], ["Pd", "2d", 0, 0, 0.5], ["Pd", "4i", 0, 0.3322, 0], ["Pd", "4j", 0, 0.3323, 0.5], ["Zn", "4l", 0, 0.5, 0.2456], ["Zn", "8n", 0, 0.165, 0.2478]], "relaxed_in": "r²SCAN", "starting_structure": "a calculated one from the Alexandria database"}, "values": {"filled_shells": {"Rh 4d": {"electrons_per_atom": 8.8, "centre_eV": -2.37, "lower_mark_eV": -5.1, "upper_mark_eV": -1.2}, "Pd 4d": {"electrons_per_atom": 9.6, "centre_eV": -3.44, "lower_mark_eV": -5.7, "upper_mark_eV": -2.0}, "Zn 3d": {"electrons_per_atom": 10.0, "centre_eV": -7.49, "lower_mark_eV": -7.9, "upper_mark_eV": -6.6}}, "states_at_the_fermi_level_per_eV_per_atom": 0.27, "mean_states_per_eV_per_atom_in_ranges_from_the_fermi_level": {"−1.5 to 0 eV": 0.3, "−0.3 to 0 eV": 0.24, "0 to 0.3 eV": 0.29, "0 to 1.5 eV": 0.32}, "shares_at_the_fermi_level_percent": {"Pd 4d": 25, "Rh 4d": 11, "Zn 3d": 1, "the rest": 63}, "states_at_the_fermi_level_per_eV_per_atom_of_its_element": {"Rh 4d": 0.38, "Pd 4d": 0.16, "Zn 3d": 0.007}}, "ground_state": {"method": "r²SCAN", "program": "our DFT code", "energy_above_hull_meV_per_atom": 1, "magnetic_order": "none"}, "notes_on_the_results": {"notes": ["Within 1.5 eV of the Fermi level the density of states, per eV and atom and averaged over about 0.1 eV, is highest (0.83) at the lower end of that range. Within 1.5 eV of the Fermi level it is lowest (0.17) at −0.60 eV.", "The rest of the states lies in shells that aren't named, such as most elements' outer s, or in no orbital, as between the atoms. At the Fermi level it is so large that the named shells are a poor description. Most metals' empty p shells aren't projected on, so their neighbours' counts and shares take in part of that weight."]}, "run_times": {"this_property": ["Our DFT code, r²SCAN single point with density of states (12 atoms, 486 k-points, 3,179-point k-mesh for the density of states): 48 s on 16 vCPUs (AMD EPYC)."]}}